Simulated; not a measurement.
{"material": "amorphous SiO₂/largely crystalline HfO₂ with an oxide layer of 75% Lu and 25% Sr", "family": "dipole layers between amorphous silica and largely crystalline hafnia", "design": {"dopant": "Lu", "codopant": "Sr", "share": 25}, "added_cations_1e14_per_cm2": {"Lu": 5.44, "Sr": 1.81}, "method": "Learned potentials made this structure. NEP89 quenched the two films, and PET-MAD relaxed them, and then, with every mass set to 25 u, melted the middle of the stack at 5000 K, held it at 3200 K for 4.5 ps, cooled it to 1400 K in 9 ps and then to 100 K, and relaxed it. r²SCAN at 500 eV (PAW, Γ point, dipole correction) then relaxed it for up to 12 steps, towards 0.12 eV/Å. Atoms tagged 0 stayed where the potentials put them, and those tagged 2 moved as one body. The undoped stacks' and crystalline oxides' values were calculated beforehand in the DFT code, with the same PAW files. A threshold shift is the vacuum step of a blank, which is the same stack with a layer of HfO₂, less this stack's.", "check_against_measurements": "This method missed its check: for six elements, differences between mean shifts were 0.32 V off, where 0.25 was allowed and predicting no change gives 0.44. That supports a large change's direction, and not its size. The other quantities are unchecked. No measured shift was compared for Lu. Measured with Sr alone, in other stacks: the most negative of five caps of unknown dose (Kirsch et al., Applied Physics Letters, 2008), whose shifts were 0.25 to 0.6 V in size (Sivasubramani et al., VLSI Symposium 2007).", "limits": "There is no silicon channel, gate metal or fixed charge, and the layer was put at the interface by hand. The potentials have no explicit long-range electrostatics. PET-MAD's energies favour large dipoles more than r²SCAN's do, so it probably exaggerates differences between layers. The slab's free faces can set its gap. The melt's height is fixed by an assumed volume for each oxide, which the added thickness mostly repeats.", "note": "This is one small glass. Its step scatters from glass to glass by 0.6 to 1.2 V, depending on the layer, so only the mean of many is a prediction. A state's shares are as the DFT code divides it among the atoms, and another division would give other shares.", "zero_of_the_shifts": "The blank only adds HfO₂ to HfO₂, which should shift nothing, yet its vacuum step lies 0.26 ± 0.05 V from that of the stack with no layer, for an unknown cause. So the zero of these shifts is unsure by about that much, and those from the blank were mostly more negative than the measured ones.", "threshold_shift_of_all_cells_V": {"mean": -0.418, "standard_error": 0.079, "cells": 126, "mean_from_the_stack_with_no_layer": -0.154}, "r2SCAN": {"vacuum_step_hafnia_less_silica_eV": -2.484, "slab_gap_eV": 3.587, "highest_filled_state_shares": {"O": 0.92, "Si": 0.03, "Hf": 0.0, "Lu": 0.05, "Sr": 0.0}, "lowest_empty_state_shares": {"O": 0.39, "Si": 0.0, "Hf": 0.61, "Lu": 0.0, "Sr": 0.0}, "threshold_shift_V": 0.84, "largest_force_left_eV_per_angstrom": 0.063, "dopants": {"Lu": {"effective_coordination_number": 5.07, "oxygen_bond_angstrom": 2.205, "share_of_its_oxygens_on_Si": 0.62, "share_of_its_oxygens_on_Hf": 0.56}, "Sr": {"effective_coordination_number": 6.03, "oxygen_bond_angstrom": 2.563, "share_of_its_oxygens_on_Si": 0.38, "share_of_its_oxygens_on_Hf": 0.85}}, "Si_O_Si_bridges": 36, "oxygens_on_one_Si": 24, "O_O_bonds": 0}, "structure_from_the_learned_potentials": {"cell_angstrom": [10.5, 10.5, 29.0], "elements": "O Si Si O O Si Si O O Si O O Si O O O O O Si O O O O O O O O O Si O O Si O O O Si Si O O O Si O O O Si O O Si O O Si Si Si O Si O O O O Si O O Si Si Si O Si Si O O O O O O Hf O Hf Hf O O O O Hf Hf O Hf O O O O O O Hf Hf O O Hf Hf O O Hf O O Hf Hf O O O O Hf Hf O O Hf O O Hf O O O O O Hf O O Hf O Hf O Hf O O O O Hf O O O Hf O O O O Hf Lu O O Lu Lu O Lu O O O O Sr O Lu Lu Sr O O O", "tags": "0111010000010110100011110101010100000000111101111010001110010101110110011122112221212211122212112211221222211112112111221212121112222212112211211111111111111111111", "positions_angstrom": [[0.079, 10.281, 7.666], [6.014, 4.273, 13.101], [5.208, 5.485, 10.559], [0.755, 3.607, 9.874], [1.404, 2.57, 7.462], [6.616, 3.216, 9.129], [5.028, 10.358, 7.03], [2.867, 2.865, 5.352], [10.083, 4.404, 7.686], [9.795, 4.608, 6.074], [2.537, 8.238, 8.435], [7.89, 2.867, 10.01], [1.362, 2.436, 5.841], [7.905, 0.546, 13.727], [5.038, 4.443, 11.839], [9.0, 10.304, 5.507], [9.725, 7.337, 11.674], [5.268, 10.115, 8.61], [1.043, 3.939, 8.262], [8.203, 4.44, 5.723], [0.69, 8.916, 10.15], [5.523, 6.918, 11.187], [10.047, 2.698, 12.002], [1.743, 1.5, 11.018], [4.459, 1.349, 6.727], [3.207, 5.484, 15.117], [0.972, 0.906, 5.45], [2.281, 10.32, 12.945], [0.024, 10.211, 6.029], [9.753, 4.945, 13.294], [4.045, 9.175, 6.498], [5.329, 0.557, 9.978], [6.815, 3.069, 7.506], [0.403, 8.743, 5.508], [2.076, 5.134, 7.867], [9.358, 0.05, 8.718], [3.682, 5.298, 8.089], [0.218, 3.483, 5.314], [10.279, 6.094, 5.625], [7.656, 1.917, 5.388], [2.481, 6.374, 13.963], [9.364, 9.976, 11.944], [6.567, 5.752, 13.566], [2.203, 5.332, 12.764], [0.621, 7.326, 6.248], [1.262, 6.43, 9.982], [6.242, 4.771, 9.51], [2.945, 0.938, 11.968], [8.819, 9.268, 9.564], [2.228, 7.192, 6.037], [0.374, 2.177, 10.661], [4.264, 2.882, 6.198], [7.805, 0.562, 6.252], [8.265, 0.832, 7.797], [5.902, 9.746, 16.111], [5.419, 2.136, 9.52], [3.833, 5.415, 9.688], [6.435, 10.212, 6.248], [4.238, 3.925, 7.456], [8.741, 9.71, 13.471], [4.31, 6.599, 7.336], [5.279, 3.648, 14.45], [3.308, 7.849, 7.046], [10.063, 3.368, 13.646], [1.175, 7.742, 9.11], [9.895, 1.159, 9.855], [7.058, 3.302, 5.936], [9.735, 8.762, 10.875], [5.643, 8.386, 15.273], [5.545, 3.432, 5.319], [0.199, 7.421, 7.832], [7.05, 3.024, 12.915], [1.743, 7.328, 19.339], [4.657, 1.986, 17.952], [4.232, 3.673, 22.16], [0.35, 3.676, 23.635], [5.661, 9.104, 19.5], [8.699, 7.124, 17.914], [5.647, 5.428, 21.677], [3.118, 5.423, 21.872], [2.792, 0.172, 23.683], [1.086, 3.175, 14.082], [6.895, 1.922, 23.261], [0.595, 5.553, 19.515], [8.369, 5.423, 21.873], [6.896, 8.922, 23.261], [2.018, 2.305, 18.609], [1.635, 10.41, 19.039], [9.899, 8.87, 17.911], [8.041, 7.171, 23.684], [5.601, 3.676, 23.632], [5.645, 1.926, 21.675], [3.349, 3.623, 17.874], [1.647, 8.92, 23.262], [4.946, 9.521, 17.55], [10.075, 3.643, 19.94], [1.646, 5.422, 23.263], [4.233, 7.173, 22.162], [4.434, 0.18, 20.052], [1.064, 7.077, 14.489], [1.646, 1.922, 23.261], [0.35, 0.176, 23.634], [6.933, 3.532, 19.553], [9.484, 3.673, 22.161], [9.482, 7.174, 22.161], [0.35, 7.177, 23.637], [0.396, 1.927, 21.677], [9.704, 7.135, 20.003], [9.698, 0.058, 20.067], [1.692, 9.109, 14.344], [5.696, 5.309, 19.512], [3.119, 8.922, 21.873], [7.222, 3.271, 16.47], [3.032, 3.451, 14.302], [8.042, 0.172, 23.683], [4.352, 3.716, 19.992], [6.988, 2.128, 14.879], [3.005, 2.71, 16.107], [2.791, 7.17, 23.685], [3.118, 1.925, 21.872], [4.854, 7.232, 19.856], [8.368, 8.924, 21.872], [8.483, 10.358, 18.222], [2.792, 3.672, 23.686], [9.848, 5.45, 17.968], [9.482, 0.174, 22.159], [1.995, 5.014, 18.245], [5.667, 1.955, 19.606], [6.937, 0.428, 19.365], [4.231, 0.174, 22.16], [5.6, 0.177, 23.633], [0.397, 5.427, 21.678], [8.368, 1.924, 21.871], [5.6, 7.176, 23.636], [0.558, 8.859, 19.598], [0.397, 8.926, 21.677], [9.443, 1.698, 18.073], [7.436, 8.507, 18.828], [6.897, 5.422, 23.262], [5.647, 8.926, 21.678], [4.655, 5.226, 17.792], [7.468, 10.045, 16.561], [8.042, 3.672, 23.685], [0.39, 1.736, 19.513], [9.309, 6.928, 14.094], [7.234, 5.783, 18.33], [2.336, 9.583, 16.093], [7.983, 1.525, 11.578], [8.486, 3.728, 18.109], [3.996, 0.322, 10.904], [0.496, 5.411, 11.484], [8.435, 6.839, 15.989], [3.313, 7.755, 13.672], [10.069, 9.233, 14.314], [3.506, 2.122, 12.899], [6.228, 5.579, 15.986], [7.791, 8.394, 13.401], [5.736, 7.73, 13.115], [3.104, 0.513, 17.563], [3.076, 7.113, 17.325], [6.569, 0.187, 10.918], [9.023, 2.69, 14.615], [5.574, 0.681, 15.399]]}, "structure_after_r2SCAN": {"cell_angstrom": [10.5, 10.5, 29.0], "elements": "O Si Si O O Si Si O O Si O O Si O O O O O Si O O O O O O O O O Si O O Si O O O Si Si O O O Si O O O Si O O Si O O Si Si Si O Si O O O O Si O O Si Si Si O Si Si O O O O O O Hf O Hf Hf O O O O Hf Hf O Hf O O O O O O Hf Hf O O Hf Hf O O Hf O O Hf Hf O O O O Hf Hf O O Hf O O Hf O O O O O Hf O O Hf O Hf O Hf O O O O Hf O O O Hf O O O O Hf Lu O O Lu Lu O Lu O O O O Sr O Lu Lu Sr O O O", "tags": "0111010000010110100011110101010100000000111101111010001110010101110110011122112221212211122212112211221222211112112111221212121112222212112211211111111111111111111", "positions_angstrom": [[0.079, 10.281, 7.666], [6.037, 4.15, 13.021], [5.222, 5.421, 10.524], [0.754, 3.566, 9.862], [1.404, 2.57, 7.462], [6.642, 3.181, 9.123], [5.028, 10.358, 7.03], [2.867, 2.865, 5.352], [10.083, 4.404, 7.686], [9.795, 4.608, 6.074], [2.537, 8.238, 8.435], [7.927, 2.826, 9.987], [1.362, 2.436, 5.841], [7.97, 0.463, 13.694], [5.028, 4.374, 11.796], [9.0, 10.304, 5.507], [9.663, 7.258, 11.581], [5.268, 10.115, 8.61], [1.043, 3.939, 8.262], [8.203, 4.44, 5.723], [0.688, 8.882, 10.153], [5.567, 6.856, 11.116], [10.126, 2.59, 12.002], [1.807, 1.441, 10.911], [4.459, 1.349, 6.727], [3.208, 5.359, 14.994], [0.972, 0.906, 5.45], [2.272, 10.215, 12.836], [0.024, 10.211, 6.029], [9.782, 4.833, 13.228], [4.045, 9.175, 6.498], [5.365, 0.534, 9.964], [6.815, 3.069, 7.506], [0.403, 8.743, 5.508], [2.076, 5.134, 7.867], [9.358, 0.05, 8.718], [3.682, 5.298, 8.089], [0.218, 3.483, 5.314], [10.279, 6.094, 5.625], [7.656, 1.917, 5.388], [2.497, 6.212, 13.796], [9.372, 9.896, 11.9], [6.641, 5.616, 13.458], [2.222, 5.134, 12.634], [0.621, 7.326, 6.248], [1.302, 6.415, 9.98], [6.276, 4.733, 9.498], [2.959, 0.842, 11.894], [8.814, 9.239, 9.517], [2.228, 7.192, 6.037], [0.423, 2.119, 10.636], [4.264, 2.882, 6.198], [7.805, 0.562, 6.252], [8.265, 0.832, 7.797], [5.974, 9.482, 15.988], [5.44, 2.117, 9.532], [3.84, 5.379, 9.683], [6.435, 10.212, 6.248], [4.238, 3.925, 7.456], [8.776, 9.615, 13.425], [4.31, 6.599, 7.336], [5.313, 3.532, 14.383], [3.308, 7.849, 7.046], [10.089, 3.272, 13.622], [1.185, 7.724, 9.103], [9.908, 1.123, 9.863], [7.058, 3.302, 5.936], [9.713, 8.697, 10.811], [5.677, 8.075, 15.241], [5.545, 3.432, 5.319], [0.199, 7.421, 7.832], [7.05, 2.893, 12.824], [1.906, 7.06, 19.145], [4.835, 1.716, 17.77], [4.442, 3.379, 21.969], [0.56, 3.382, 23.443], [5.84, 8.828, 19.33], [8.874, 6.848, 17.763], [5.858, 5.134, 21.486], [3.328, 5.129, 21.681], [3.002, -0.122, 23.491], [1.086, 3.073, 14.145], [7.106, 1.628, 23.069], [0.769, 5.27, 19.314], [8.579, 5.129, 21.681], [7.107, 8.628, 23.069], [2.207, 2.052, 18.502], [1.776, 10.142, 18.801], [10.053, 8.599, 17.713], [8.251, 6.878, 23.493], [5.811, 3.382, 23.441], [5.855, 1.632, 21.484], [3.533, 3.365, 17.742], [1.857, 8.627, 23.071], [5.046, 9.272, 17.426], [10.246, 3.361, 19.756], [1.856, 5.128, 23.072], [4.443, 6.879, 21.97], [4.629, -0.093, 19.887], [1.068, 6.924, 14.258], [1.856, 1.628, 23.069], [0.561, -0.118, 23.442], [7.122, 3.244, 19.391], [9.694, 3.379, 21.969], [9.693, 6.881, 21.969], [0.56, 6.884, 23.445], [0.606, 1.633, 21.486], [9.887, 6.856, 19.817], [9.869, -0.233, 19.874], [1.729, 8.942, 14.188], [5.884, 5.019, 19.335], [3.329, 8.628, 21.681], [7.234, 3.0, 16.417], [3.042, 3.329, 14.23], [8.252, -0.122, 23.492], [4.54, 3.428, 19.811], [6.964, 1.966, 14.783], [3.114, 2.474, 15.985], [3.001, 6.876, 23.494], [3.328, 1.631, 21.68], [5.045, 6.944, 19.69], [8.578, 8.63, 21.681], [8.643, 10.086, 18.008], [3.002, 3.378, 23.495], [10.037, 5.173, 17.762], [9.692, -0.12, 21.968], [2.181, 4.758, 18.073], [5.854, 1.663, 19.413], [7.121, 0.14, 19.183], [4.442, -0.12, 21.968], [5.81, -0.117, 23.442], [0.608, 5.134, 21.487], [8.579, 1.63, 21.679], [5.81, 6.882, 23.444], [0.726, 8.59, 19.392], [0.607, 8.632, 21.485], [9.614, 1.417, 17.873], [7.604, 8.234, 18.643], [7.107, 5.128, 23.071], [5.857, 8.632, 21.486], [4.828, 4.971, 17.63], [7.546, 9.785, 16.4], [8.252, 3.378, 23.494], [0.556, 1.451, 19.32], [9.315, 6.816, 13.933], [7.427, 5.498, 18.185], [2.444, 9.349, 15.913], [8.053, 1.447, 11.527], [8.658, 3.451, 17.921], [4.054, 0.235, 10.891], [0.465, 5.32, 11.389], [8.54, 6.631, 15.856], [3.337, 7.589, 13.507], [10.106, 9.107, 14.238], [3.51, 2.016, 12.842], [6.39, 5.405, 15.864], [7.789, 8.33, 13.36], [5.756, 7.602, 13.043], [3.246, 0.3, 17.327], [3.282, 6.902, 17.143], [6.626, 0.141, 10.863], [8.997, 2.628, 14.559], [5.598, 0.394, 15.259]]}, "run_times": ["melt and quench of 2 cells with the learned potential PET-MAD, 64 runs (163 atoms): 2,035 to 5,457 s each on 4 vCPUs (AMD EPYC, Intel Xeon).", "r²SCAN relaxation, 127 runs (163 atoms): 138 to 1,285 s each on 16 vCPUs (AMD EPYC, Intel Xeon).", "HSE06 single point, 4 runs (163 atoms): 678 to 1,212 s each on 16 vCPUs (Intel Xeon)."]}